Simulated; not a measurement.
{"formula": "Fe2BP3O12", "space_group": "P6_3/m", "property": "relaxed structure and ground state", "method": {"name": "vdW-DF-cx", "program": "VASP 6.6.1", "in_general": "The crystal is relaxed with density functional theory in VASP, a plane-wave PAW code, using vdW-DF-cx, a nonlocal van der Waals functional, with spin. DFT starts from a learned potential's guess (PET-MAD or PET-OMat) where that lies near the starting structure, and from the starting structure too where the guess goes far. A few collinear magnetic orders are tried wherever a moment survives, and the relaxation keeps the starting symmetry unless such an order lowers it. All this is at 0 K, for perfectly ordered crystals, without zero-point energy, spin–orbit coupling or a Hubbard U. VASP gives the energies, forces and stresses, and our own optimiser moves the atoms and the cell, with the stress corrected for the finite cutoff.", "caveats": ["This functional's exchange is a GGA's, which makes a magnetic insulator's gap far too narrow, or closes it. In our test rev-vdW-DF2 gave NiCl₂ 1.0 eV, where HSE06 gave 4.2."]}, "notes": ["This functional's exchange is a GGA's, which makes a magnetic insulator's gap far too narrow, or closes it. In our test rev-vdW-DF2 gave NiCl₂ 1.0 eV, where HSE06 gave 4.2."], "structure": {"cell": {"a": 8.017, "c": 7.451}, "sites": [["Fe", "4f", "1/3", "2/3", 0.0471], ["B", "2a", 0, 0, 0.25], ["P", "6h", 0.3604, 0.0453, 0.25], ["O", "6h", 0.0631, 0.1932, 0.25], ["O", "6h", 0.1222, 0.5254, 0.25], ["O", "12i", 0.1664, 0.7346, 0.5793]], "relaxed_in": "vdW-DF-cx", "starting_structure": "a measured one from the Crystallography Open Database", "before_relaxation": {"space_group": "P6_3/m", "cell": {"a": 8.031, "c": 7.409}, "sites": [["Fe", "4f", "1/3", "2/3", 0.0481], ["B", "2a", 0, 0, 0.25], ["P", "6h", 0.3604, 0.045, 0.25], ["O", "6h", 0.0571, 0.1904, 0.25], ["O", "6h", 0.1263, 0.5214, 0.25], ["O", "12i", 0.1624, 0.7282, 0.5797]]}}, "values": {"volume_Å3_per_atom": 11.52, "density_g_per_cm3": 3.26, "formation_energy_eV_per_atom": -2.017, "band_gap_eV": 1.31, "least_direct_gap_eV": 1.33, "magnetic_order": "antiferromagnetic", "net_spin_moment_μB_per_formula_unit": 0.0, "largest_atomic_spin_moment_μB": 3.75}, "measured": ["Measured at an unlisted temperature: a = 8.031 Å and c = 7.409 Å (Zhang et al., Journal of Solid State Chemistry, 2010; COD 1563586). The relaxed volume is 0.2% larger. In the measured cell, the relaxed fractional coordinates put every atom within 0.06 Å of its measured place."], "notes_on_the_results": {"notes": ["Relaxed Fe₂BP₃O₁₂: space group P6_3/m, 36 atoms in the primitive cell, 11.52 Å³ per atom, 3.26 g/cm³", "Neighbours: Fe has 6 O (3 at 1.92 and 3 at 2.13 Å) [FeO₆ octahedron, uneven bonds, angles 75 to 98°]. B has 3 O at 1.37 Å. P has 4 O (2 at 1.53, 1 at 1.54 and 1 at 1.60 Å). O1 has 1 B at 1.37 Å and 1 P at 1.60 Å (B–O–P 133°). O2 has 1 P at 1.54 Å and 2 Fe at 2.13 Å. O3 has 1 P at 1.53 Å and 1 Fe at 1.92 Å (P–O–Fe 141°). The shortest Fe–Fe distance is 3.02 Å.", "Formation energy: −2.017 eV per atom, from ferromagnetic bcc Fe (space group Im-3m), α-rhombohedral B (space group R-3m), black P (space group Cmce; measured enthalpies usually start from red P or else from white P, which lies higher) and O₂ molecules.", "Magnetism: antiferromagnetic, with no net moment. Spins are opposed in all of the Fe–Fe pairs at 3.02 Å. The spins form alternating (111) layers, 1.8 Å apart. The moments within atomic spheres, whose radii are about 0.4 of each atom's shortest bond and so grow with it, are Fe ±3.75, O3 ±0.11 μB.", "This is the lowest state found from ten collinear starts. On the structure relaxed from parallel spins, rougher runs with fewer k-points give the states these energies in meV per Fe, by the share of Fe–Fe pairs that are opposed: this order (all at 3.02 Å and none at 4.68 Å), −44; all at 3.02 Å and 1/3 at 4.68 Å, −37; all at 3.02 Å and 2/3 at 4.68 Å, −31; none at 3.02 Å and all at 4.68 Å, −27; parallel, 0. With each relaxed and with the full k-points, this state lies 44 meV per Fe below parallel spins. The list leaves out further states, from −24 up.", "Band gap (vdW-DF-cx): 1.31 eV, indirect, from L to Γ. The least direct gap is 1.33 eV, at A."]}, "run_times": {"this_calculation": ["The learned potential PET-OMat, first guess at the structure, which DFT may not use (36 atoms): 12 s on 4 vCPUs (AMD EPYC).", "VASP, vdW-DF-cx single point, 14 runs: from 82 s (36 atoms, 3×3×3 k-mesh, light settings) to 29 min (72 atoms, 24 k-points, spin-polarised, light settings) on 32 vCPUs, summing to 2.2 h.", "The learned potential PET-OMat, finite-difference Hessian to precondition DFT's relaxation, 4 runs (36 atoms): 10 to 15 s each on 4 vCPUs (Intel Xeon), summing to 54 s.", "VASP, vdW-DF-cx relaxation, 4 runs (36 atoms): from 9.7 min (80 k-points, 4 steps) to 15 min (3×3×3 k-mesh, spin-polarised, 3 steps) on 32 vCPUs, summing to 51 min.", "VASP, vdW-DF-cx single point with band energies (36 atoms, 4×4×4 k-mesh, bands at 89 k-points, spin-polarised): 27 min on 32 vCPUs (Intel Xeon).", "Together these used 114 vCPU-hours."]}}